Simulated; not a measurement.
{"formula": "Ta3Ru2Pt", "space_group": "Pmma", "property": "relaxed structure and formation energy", "method": {"name": "r²SCAN", "program": "dft", "known_error": "On alloys and other crystals with few anions or none in our tests, it missed measured formation enthalpies by 0.05 eV per atom and volumes by 1.5% on average. Its competing phases and elements may have used any of our builds. Put on one zero, their energies agreed within 0.13 meV per atom in nine of ten, but about one magnetic run in fifty ended in another state."}, "notes": ["A learned potential took the relaxation's first steps, and DFT finished it. No distortion of lower symmetry was looked for, except any that an order of spins or orbitals brings, so the crystal may be unstable against one.", "The values with spin–orbit coupling rest on a further run, with no atom moved. All the others leave it out.", "The hull is built from a list of measured and predicted phases of these elements, in the same method. Most of those were relaxed by a learned potential and then loosely by DFT, which in a few left the potential's cell as it was.", "In our tests the cohesive energies of 22 transition metals missed by 0.4 eV per atom on average, and a compound carries its elements' errors in proportion.", "The states at the Fermi level are averaged over about 0.1 eV.", "A label such as Ta1 counts that element's sites, in the structure's order.", "The formation energy is relative to bcc Ta, hcp Ru and fcc Pt.", "Our list of phases has no other structure of this formula, so none was compared."], "structure": {"cell": {"a": 13.592, "b": 2.994, "c": 4.718}, "sites": [["Ta", "2e", 0.25, 0, 0.1356], ["Ta", "4i", 0.0835, 0, 0.7415], ["Ru", "4j", 0.0785, 0.5, 0.2409], ["Pt", "2f", 0.25, 0.5, 0.6123]], "relaxed_in": "r²SCAN", "before_relaxation": {"source": "a calculated one, made by putting other elements into a structure from the Materials Project or the Crystallography Open Database and relaxing it with the learned potential PET-OMat", "space_group": "Pmma", "cell": {"a": 13.631, "b": 3.012, "c": 4.759}, "sites": [["Ta", "2e", 0.25, 0, 0.1339], ["Ta", "4i", 0.0841, 0, 0.7482], ["Ru", "4j", 0.0774, 0.5, 0.2481], ["Pt", "2f", 0.25, 0.5, 0.6116]]}}, "values": {"formation_energy_eV_per_atom": -0.42, "energy_above_hull_meV_per_atom": 96, "cohesive_energy_eV_per_atom": 7.44, "band_gap_eV": 0.0, "states_at_fermi_level_per_eV_per_atom": 0.73, "unenhanced_sommerfeld_coefficient_mJ_per_K2_per_mol_of_atoms": 1.71, "density_g_per_cm3": 16.26, "volume_Å3_per_atom": 16.0, "magnetic_order": "none", "formation_energy_with_spin_orbit_eV_per_atom": -0.427, "band_gap_with_spin_orbit_eV": 0.0, "states_at_fermi_level_with_spin_orbit_per_eV_per_atom": 0.74, "dimensions_of_bonding": 3, "is_polar": false, "nearest_neighbours_Å": {"Ta–Ru": 2.66, "Ta–Pt": 2.7}, "neighbours": {"Ta1": "4 Pt (2 at 2.70 and 2 at 2.89 Å), 4 Ru at 2.81 Å and 4 Ta (2 at 2.93 and 2 at 2.99 Å) [anticuboctahedron]", "Ta2": "6 Ru (2 at 2.66, 2 at 2.79 and 2 at 2.80 Å), 2 Pt at 2.78 Å and 5 Ta at 2.93 to 3.33 Å", "Ru": "8 Ta at 2.66 to 2.81 Å, 1 Pt at 2.92 Å and 3 Ru (2 at 2.99 and 1 at 3.12 Å)", "Pt": "8 Ta (2 at 2.70, 4 at 2.78 and 2 at 2.89 Å), 2 Ru at 2.92 Å and 2 Pt at 2.99 Å [anticuboctahedron]"}, "lowest_mixture_of_other_formulas": [{"formula": "TaRu", "space_group": "P2/m", "share_of_atoms": 0.667, "formation_energy_eV_per_atom": -0.429, "structure_is_from": "our own calculations"}, {"formula": "TaPt", "space_group": "P4/mmm", "share_of_atoms": 0.333, "formation_energy_eV_per_atom": -0.69, "structure_is_by_analogy": true}], "energy_above_that_mixture_meV_per_atom": 96}, "notes_on_the_results": {"notes": ["No lower state came from starting with parallel or opposed spins. The first, coarse run had moments, which died in the relaxation."]}, "run_times": {"relaxation_and_ground_state": ["r²SCAN single point, 10 runs: from 14 s (12 atoms, 48 k-points, spin-polarised) to 89 s (24 atoms, 84 k-points, spin-polarised, light settings) on 4 vCPUs, summing to 6.7 min.", "r²SCAN single point, 4 runs: from 4 s (12 atoms, 168 k-points, light settings) to 26 s (24 atoms, 100 k-points, spin-polarised, light settings) on 16 vCPUs, summing to 48 s.", "r²SCAN relaxation (12 atoms, 200 k-points, spin-polarised, 8 steps): 6 s on one H100 GPU.", "r²SCAN relaxation (12 atoms, 200 k-points, spin-polarised, 9 steps): 85 s on 16 vCPUs (AMD EPYC).", "r²SCAN single point with band energies (12 atoms, 216 k-points, bands at 237 k-points): 31 s on 4 vCPUs (Intel Xeon 6975P-C).", "r²SCAN single point with density of states (12 atoms, 120 k-points, 960-point k-mesh for the density of states): 45 s on 4 vCPUs (Intel Xeon Platinum 8488C).", "r²SCAN+SOC single point with density of states (12 atoms, 120 k-points, 960-point k-mesh for the density of states): 4 s on one H100 GPU.", "Together these used 67 vCPU-minutes and 10 s of an H100."]}}